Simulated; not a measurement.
{"material": "amorphous SiO₂/largely crystalline HfO₂ with an oxide layer of 50% Ge and 50% Nb", "family": "dipole layers between amorphous silica and largely crystalline hafnia", "design": {"dopant": "Nb", "codopant": "Ge", "share": 50}, "added_cations_1e14_per_cm2": {"Ge": 3.63, "Nb": 3.63}, "method": "Learned potentials made this structure. NEP89 quenched the two films, and PET-MAD relaxed them, and then, with every mass set to 25 u, melted the middle of the stack at 5000 K, held it at 3200 K for 4.5 ps, cooled it to 1400 K in 9 ps and then to 100 K, and relaxed it. r²SCAN at 500 eV (PAW, Γ point, dipole correction) then relaxed it for up to 12 steps, towards 0.12 eV/Å. Atoms tagged 0 stayed where the potentials put them, and those tagged 2 moved as one body. The undoped stacks' and crystalline oxides' values were calculated beforehand in the DFT code, with the same PAW files. A threshold shift is the vacuum step of a blank, which is the same stack with a layer of HfO₂, less this stack's.", "check_against_measurements": "This method missed its check: for six elements, differences between mean shifts were 0.32 V off, where 0.25 was allowed and predicting no change gives 0.44. That supports a large change's direction, and not its size. The other quantities are unchecked. No measured shift was compared for Ge. No measured shift was compared for Nb.", "limits": "There is no silicon channel, gate metal or fixed charge, and the layer was put at the interface by hand. The potentials have no explicit long-range electrostatics. PET-MAD's energies favour large dipoles more than r²SCAN's do, so it probably exaggerates differences between layers. The slab's free faces can set its gap. The melt's height is fixed by an assumed volume for each oxide, which the added thickness mostly repeats.", "note": "This is one small glass. Its step scatters from glass to glass by 0.6 to 1.2 V, depending on the layer, so only the mean of many is a prediction. A state's shares are as the DFT code divides it among the atoms, and another division would give other shares.", "zero_of_the_shifts": "The blank only adds HfO₂ to HfO₂, which should shift nothing, yet its vacuum step lies 0.26 ± 0.05 V from that of the stack with no layer, for an unknown cause. So the zero of these shifts is unsure by about that much, and those from the blank were mostly more negative than the measured ones. This layer's mean shift is negative from the blank and positive from the stack with no layer, so the calculation doesn't show which way it moves a threshold.", "threshold_shift_of_all_cells_V": {"mean": -0.135, "standard_error": 0.064, "cells": 125, "mean_from_the_stack_with_no_layer": 0.124}, "r2SCAN": {"vacuum_step_hafnia_less_silica_eV": -1.467, "slab_gap_eV": 3.747, "highest_filled_state_shares": {"Si": 0.0, "O": 0.95, "Hf": 0.05, "Ge": 0.0, "Nb": 0.0}, "lowest_empty_state_shares": {"Si": 0.0, "O": 0.34, "Hf": 0.08, "Ge": 0.0, "Nb": 0.58}, "threshold_shift_V": -0.508, "largest_force_left_eV_per_angstrom": 0.09, "dopants": {"Ge": {"effective_coordination_number": 4.2, "oxygen_bond_angstrom": 1.765, "share_of_its_oxygens_on_Si": 0.47, "share_of_its_oxygens_on_Hf": 0.27}, "Nb": {"effective_coordination_number": 4.58, "oxygen_bond_angstrom": 1.907, "share_of_its_oxygens_on_Si": 0.45, "share_of_its_oxygens_on_Hf": 0.45}}, "Si_O_Si_bridges": 39, "oxygens_on_one_Si": 18, "O_O_bonds": 0}, "structure_from_the_learned_potentials": {"cell_angstrom": [10.5, 10.5, 30.0], "elements": "Si Si O O O Si O Si Si O O Si O O Si O O O O O O Si O O Si Si Si Si O O O Si O O O O Si O Si O O O O O Si O O O Si O O Si O Si O O Si O O O Si O Si O O O O O Si O Si O O O O Hf O Hf O Hf O O Hf O Hf Hf O O Hf O O O Hf O Hf O Hf O O O Hf O Hf O Hf Hf O Hf O O O O O O O O O O O O Hf O O O O Hf Hf O O Hf O O O Hf Hf Hf O Hf O O Hf O O O O O O O O O O Ge O Ge Ge O O Nb O O Nb O O Ge Nb Nb O O O O", "tags": "01101100010001111011011010111101100111011111110010010011101000001100010021211111222212222112121221111122111221211121212122121212122221222111221111111111111111111111111111", "positions_angstrom": [[5.265, 9.789, 6.474], [7.521, 5.791, 9.512], [7.38, 4.879, 18.97], [4.364, 3.748, 6.879], [8.549, 5.207, 10.627], [0.255, 4.95, 13.395], [2.082, 4.79, 7.53], [4.171, 7.804, 8.487], [0.012, 1.104, 7.201], [2.733, 9.169, 12.049], [4.382, 6.175, 8.207], [0.307, 8.926, 6.209], [2.952, 1.602, 7.684], [3.16, 6.676, 12.242], [9.1, 9.274, 11.163], [8.434, 1.683, 12.836], [7.291, 6.888, 12.813], [5.263, 8.869, 7.852], [7.579, 2.142, 10.198], [9.356, 0.311, 10.797], [6.665, 4.502, 9.0], [3.732, 8.02, 11.585], [1.825, 2.944, 9.398], [0.81, 10.486, 6.313], [0.332, 9.584, 13.519], [8.231, 9.89, 6.446], [2.92, 5.127, 16.887], [6.667, 7.78, 11.659], [1.669, 5.422, 14.076], [1.23, 8.505, 14.376], [0.596, 0.721, 8.699], [5.902, 3.648, 12.869], [1.102, 0.35, 12.816], [3.448, 6.298, 5.838], [4.139, 8.991, 5.548], [7.531, 9.124, 11.476], [2.476, 0.242, 11.917], [9.782, 10.223, 14.592], [2.056, 1.378, 9.017], [0.361, 5.119, 11.769], [9.454, 8.24, 9.987], [9.609, 8.112, 16.343], [6.59, 6.9, 10.277], [5.541, 2.443, 13.877], [9.968, 4.422, 10.591], [3.627, 1.107, 12.616], [1.498, 8.148, 5.418], [10.365, 4.466, 9.006], [8.768, 1.749, 11.25], [6.758, 9.815, 5.788], [2.825, 8.132, 7.629], [6.335, 3.111, 9.832], [8.307, 6.558, 8.299], [2.994, 7.885, 6.021], [3.809, 8.026, 9.999], [2.56, 0.611, 10.342], [1.739, 2.477, 16.116], [8.932, 0.849, 6.838], [10.022, 8.779, 12.396], [9.318, 9.075, 5.52], [3.603, 5.219, 7.099], [0.397, 2.699, 7.09], [4.455, 2.186, 7.486], [5.073, 0.924, 6.648], [5.688, 3.412, 11.29], [9.897, 2.866, 10.999], [5.297, 2.321, 8.884], [10.45, 8.149, 7.628], [1.056, 3.74, 8.199], [5.223, 8.318, 12.092], [9.045, 8.014, 8.457], [8.076, 9.159, 7.879], [2.054, 5.739, 24.522], [2.107, 6.495, 16.717], [9.05, 5.739, 24.518], [9.251, 8.724, 19.097], [3.962, 4.988, 15.715], [3.788, 6.114, 20.472], [8.524, 10.034, 17.564], [7.534, 1.435, 17.351], [9.043, 2.93, 24.578], [2.049, 0.488, 24.528], [0.301, 1.78, 24.156], [0.305, 0.527, 22.572], [5.668, 3.661, 18.938], [9.056, 9.618, 23.058], [9.055, 0.49, 24.53], [0.3, 3.253, 22.77], [3.802, 7.029, 24.154], [8.258, 3.023, 15.76], [5.55, 7.15, 20.621], [5.552, 8.179, 24.581], [7.39, 6.288, 20.467], [5.547, 0.488, 24.514], [2.009, 8.648, 19.197], [7.31, 0.522, 22.572], [2.053, 4.366, 23.051], [9.21, 7.176, 20.582], [1.966, 7.13, 20.706], [6.926, 5.978, 15.431], [2.064, 3.348, 19.11], [5.272, 9.891, 20.803], [9.047, 4.364, 23.052], [7.288, 5.775, 22.572], [0.312, 5.965, 20.413], [3.728, 0.642, 20.528], [7.218, 8.669, 15.008], [5.545, 4.368, 23.055], [2.054, 2.931, 24.579], [7.371, 7.934, 19.108], [2.052, 8.181, 24.58], [5.67, 2.53, 17.165], [3.718, 7.556, 19.013], [5.318, 4.571, 20.736], [7.306, 8.499, 22.769], [9.174, 9.774, 20.832], [5.547, 5.737, 24.533], [2.078, 9.856, 20.921], [3.79, 0.52, 22.567], [0.374, 7.403, 18.713], [5.553, 9.61, 23.051], [5.544, 2.929, 24.579], [9.29, 2.28, 18.05], [3.803, 8.495, 22.761], [2.429, 1.805, 17.449], [3.797, 1.779, 24.148], [4.367, 0.956, 17.364], [3.799, 3.243, 22.754], [2.24, 4.574, 20.771], [7.301, 7.028, 24.156], [0.305, 8.499, 22.759], [0.306, 5.776, 22.567], [7.294, 3.249, 22.76], [0.178, 0.635, 20.55], [0.305, 7.032, 24.15], [2.054, 9.617, 23.053], [3.806, 5.772, 22.57], [5.476, 8.689, 19.03], [0.402, 10.012, 18.944], [9.403, 2.154, 20.758], [7.298, 1.782, 24.15], [9.057, 8.179, 24.582], [1.83, 1.842, 20.317], [4.546, 7.36, 14.604], [6.034, 0.059, 18.022], [4.789, 4.803, 13.168], [9.579, 5.902, 14.066], [9.014, 4.753, 20.96], [10.32, 3.45, 13.79], [1.842, 9.134, 17.057], [4.294, 0.426, 15.466], [7.841, 5.73, 13.963], [4.19, 2.266, 19.374], [4.062, 1.595, 14.217], [6.046, 7.515, 15.612], [5.47, 7.883, 17.161], [2.739, 2.579, 14.844], [8.834, 3.338, 19.499], [3.593, 4.811, 18.407], [7.375, 4.199, 13.246], [3.565, 5.9, 13.951], [7.809, 0.692, 15.493], [1.717, 3.993, 16.852], [8.521, 9.542, 15.801], [9.223, 2.061, 14.617], [0.967, 7.905, 16.158], [3.594, 10.1, 18.773], [0.242, 4.29, 19.146], [7.103, 2.365, 19.35], [0.336, 1.838, 15.756]]}, "structure_after_r2SCAN": {"cell_angstrom": [10.5, 10.5, 30.0], "elements": "Si Si O O O Si O Si Si O O Si O O Si O O O O O O Si O O Si Si Si Si O O O Si O O O O Si O Si O O O O O Si O O O Si O O Si O Si O O Si O O O Si O Si O O O O O Si O Si O O O O Hf O Hf O Hf O O Hf O Hf Hf O O Hf O O O Hf O Hf O Hf O O O Hf O Hf O Hf Hf O Hf O O O O O O O O O O O O Hf O O O O Hf Hf O O Hf O O O Hf Hf Hf O Hf O O Hf O O O O O O O O O O Ge O Ge Ge O O Nb O O Nb O O Ge Nb Nb O O O O", "tags": "01101100010001111011011010111101100111011111110010010011101000001100010021211111222212222112121221111122111221211121212122121212122221222111221111111111111111111111111111", "positions_angstrom": [[5.265, 9.789, 6.474], [7.52, 5.791, 9.511], [7.241, 5.06, 18.944], [4.364, 3.748, 6.879], [8.545, 5.21, 10.625], [0.233, 5.022, 13.368], [2.082, 4.79, 7.53], [4.171, 7.804, 8.487], [0.012, 1.104, 7.201], [2.792, 9.247, 12.101], [4.382, 6.175, 8.207], [0.307, 8.926, 6.209], [2.952, 1.602, 7.684], [3.158, 6.734, 12.221], [9.096, 9.306, 11.135], [8.388, 1.748, 12.798], [7.324, 6.987, 12.829], [5.263, 8.869, 7.852], [7.582, 2.157, 10.165], [9.36, 0.342, 10.777], [6.665, 4.502, 9.0], [3.741, 8.08, 11.579], [1.828, 2.944, 9.394], [0.81, 10.486, 6.313], [0.266, 9.672, 13.516], [8.231, 9.89, 6.446], [2.806, 5.27, 16.873], [6.679, 7.812, 11.64], [1.64, 5.493, 14.056], [1.153, 8.609, 14.394], [0.596, 0.721, 8.699], [5.886, 3.692, 12.869], [1.073, 0.402, 12.802], [3.448, 6.298, 5.838], [4.139, 8.991, 5.548], [7.521, 9.161, 11.406], [2.461, 0.301, 11.928], [9.703, 10.34, 14.56], [2.056, 1.378, 9.017], [0.362, 5.17, 11.742], [9.47, 8.253, 9.981], [9.496, 8.269, 16.344], [6.587, 6.893, 10.284], [5.527, 2.483, 13.875], [9.971, 4.441, 10.586], [3.554, 1.248, 12.621], [1.498, 8.148, 5.418], [10.365, 4.466, 9.006], [8.765, 1.779, 11.223], [6.758, 9.815, 5.788], [2.825, 8.132, 7.629], [6.33, 3.12, 9.83], [8.307, 6.558, 8.299], [2.994, 7.885, 6.021], [3.794, 8.072, 9.988], [2.558, 0.624, 10.346], [1.661, 2.612, 16.105], [8.932, 0.849, 6.838], [9.991, 8.831, 12.394], [9.318, 9.075, 5.52], [3.603, 5.219, 7.099], [0.397, 2.699, 7.09], [4.455, 2.186, 7.486], [5.073, 0.924, 6.648], [5.693, 3.436, 11.29], [9.907, 2.886, 10.989], [5.297, 2.321, 8.884], [10.45, 8.149, 7.628], [1.056, 3.74, 8.199], [5.237, 8.348, 12.069], [9.045, 8.014, 8.457], [8.076, 9.159, 7.879], [1.898, 5.94, 24.506], [1.984, 6.63, 16.742], [8.894, 5.94, 24.502], [9.115, 8.896, 19.098], [3.886, 5.125, 15.739], [3.648, 6.306, 20.464], [8.394, 10.193, 17.554], [7.432, 1.595, 17.32], [8.887, 3.131, 24.562], [1.893, 0.69, 24.512], [0.145, 1.982, 24.14], [0.149, 0.728, 22.556], [5.534, 3.84, 18.913], [8.901, 9.819, 23.042], [8.899, 0.691, 24.513], [0.144, 3.454, 22.753], [3.646, 7.23, 24.138], [8.211, 3.173, 15.679], [5.404, 7.339, 20.62], [5.396, 8.38, 24.565], [7.239, 6.466, 20.455], [5.392, 0.689, 24.498], [1.873, 8.832, 19.193], [7.154, 0.723, 22.556], [1.897, 4.567, 23.034], [9.068, 7.359, 20.587], [1.826, 7.324, 20.703], [6.917, 6.1, 15.436], [1.915, 3.537, 19.101], [5.128, 10.074, 20.788], [8.891, 4.565, 23.036], [7.132, 5.976, 22.556], [0.172, 6.155, 20.394], [3.586, 0.819, 20.513], [7.093, 8.829, 15.027], [5.389, 4.57, 23.038], [1.898, 3.132, 24.562], [7.237, 8.106, 19.123], [1.896, 8.382, 24.564], [5.564, 2.694, 17.146], [3.578, 7.732, 18.998], [5.192, 4.763, 20.715], [7.15, 8.7, 22.753], [9.027, 9.975, 20.81], [5.391, 5.938, 24.516], [1.925, 10.049, 20.909], [3.634, 0.721, 22.55], [0.238, 7.568, 18.709], [5.397, 9.811, 23.035], [5.389, 3.13, 24.562], [9.166, 2.447, 18.033], [3.647, 8.696, 22.745], [2.328, 1.967, 17.458], [3.641, 1.98, 24.132], [4.259, 1.125, 17.368], [3.643, 3.444, 22.737], [2.084, 4.767, 20.756], [7.145, 7.229, 24.14], [0.149, 8.7, 22.743], [0.15, 5.977, 22.551], [7.139, 3.45, 22.743], [0.034, 0.824, 20.532], [0.149, 7.234, 24.134], [1.898, 9.818, 23.036], [3.65, 5.973, 22.554], [5.343, 8.855, 19.01], [0.258, 10.183, 18.936], [9.274, 2.359, 20.747], [7.142, 1.984, 24.134], [8.901, 8.38, 24.565], [1.693, 2.023, 20.284], [4.519, 7.434, 14.576], [5.913, 0.207, 18.009], [4.76, 4.827, 13.187], [9.559, 5.96, 14.053], [8.861, 4.934, 20.933], [10.296, 3.517, 13.729], [1.722, 9.287, 17.057], [4.208, 0.536, 15.486], [7.819, 5.8, 13.97], [4.092, 2.435, 19.383], [4.015, 1.698, 14.222], [5.984, 7.61, 15.617], [5.392, 7.936, 17.176], [2.704, 2.702, 14.861], [8.689, 3.523, 19.475], [3.457, 4.965, 18.397], [7.346, 4.283, 13.232], [3.538, 5.962, 13.929], [7.741, 0.84, 15.476], [1.6, 4.137, 16.813], [8.424, 9.685, 15.787], [9.174, 2.163, 14.577], [0.858, 8.041, 16.174], [3.463, 10.274, 18.765], [0.102, 4.481, 19.122], [6.974, 2.551, 19.33], [0.271, 1.948, 15.74]]}, "run_times": ["melt and quench of 2 cells with the learned potential PET-MAD, 64 runs (170 atoms): 2,487 to 5,472 s each on 4 vCPUs (AMD EPYC, Intel Xeon).", "r²SCAN relaxation, 128 runs (170 atoms): 121 to 1,749 s each on 16 vCPUs (AMD EPYC, Intel Xeon).", "HSE06 single point, 4 runs (170 atoms): 461 to 986 s each on 16 vCPUs (AMD EPYC, Intel Xeon)."]}